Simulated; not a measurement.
{"material": "amorphous Si₀.₉Lu₀.₁O₁.₉₅ on Si", "family": "amorphous insulators on silicon, germanium and other cubic channels", "design": {"channel": "Si", "host": "Si", "guest": "Lu", "share": 0.1, "nitrogen": 0}, "what": "one periodic stack of amorphous Si₀.₉Lu₀.₁O₁.₉₅ and Si(001), with two interfaces", "formula": "Lu4O98Si126", "method": "A stack is periodic, with two abrupt interfaces on Si(001), and has no native oxide, interlayer, hydrogen or fixed charge. The insulator has just enough extra anions to take the electrons of the faces' cut bonds. The insulator was melted and quenched between the faces by the learned potential PET-MAD, with every mass set to 25 u, under restraints that keep the channel whole, its back bonds free of anions, the anions apart and the film unpolarised. Then r²SCAN relaxed it for up to about eight steps at one k-point, with the channel's inner planes held, and lined up the two sides by the potentials at their atoms. The insulator's edges are medians over 6 cells of the glass alone, which PET-MAD quenched and r²SCAN relaxed. They are from PBE0 with 1/ε∞ of exact exchange, in one snapshot of PET-MAD's zero-point and 300 K vibrations. The channel's edges are HSE06's at r²SCAN's lattice, with the valence edge raised as spin–orbit coupling raises r²SCAN's. The code is our DFT code, but for the channel's lattice and spin–orbit shift and the glass's ε∞, which are VASP's.", "check_against_measurements": {"summary": "This method failed its check, against internal photoemission from one group on 12 channels and photoemission from seven groups on silicon. Between channels, a change in the insulator's conduction edge over the channel's valence edge was 0.68 eV off (root mean square), where 0.5 was allowed and predicting no change gives 0.70. A change of insulator was 0.69 eV off for electrons, against 0.64, and 0.87 for holes, against 0.92. Without silica, both were about twice as far off as predicting no change. Against internal photoemission, the conduction edges of insulators other than silica lay 0.5 eV too low on silicon, on average, and 0.5 eV too high on germanium. Barriers for holes were 0.7 eV too high on average, and Al₂O₃'s and HfO₂'s on silicon 0.9 to 2.3 eV too high. Nine of the alloy channels weren't compared, SiGe among them. The channel's gap, which the barrier for electrons subtracts, is unchecked, as are the density, the permittivity and the bonds.", "properties": {}}, "caveats": ["The potential feels no long-range field, and it sets where the ions near the interface end up, and so the interface's dipole. Melting eight pairs again in r²SCAN moved their mean barriers by up to 0.7 eV, and the standard errors leave that out.", "A stack has a gap if r²SCAN gives it over 0.3 eV at its one k-point. The others are averaged in, and the mean is unsound if they are the majority.", "By our own rule, a cell is partly crystallised if its cations' strongest Bragg peak is over half a perfect crystal's. Glassy ones have 0.15 to 0.4 of it, and some lie between.", "The hybrid's gaps of these glasses can miss those of real films by about 2 eV either way. Silica's is 9.9 eV against a measured 8.9 (Afanas'ev and Stesmans, 2000)."], "against_photoemission": "This very pair wasn't compared. In the check's SiO₂ on Si, the insulator's conduction edge over the channel's valence edge is 0.11 eV below the median of 3 series of measurements (whose values span 0.2 eV), and the barrier for holes is 1.13 eV above the median of 5 series of measurements (whose values span 0.5 eV). This design may miss by another amount.", "this_stack": {"electron_barrier_ev": 3.307, "hole_barrier_ev": 4.48, "r2scan_gap_at_one_k_point_ev": 0.56}, "mean_of_all_stacks": {"electron_barrier_ev": 2.852, "hole_barrier_ev": 4.941, "percent_with_a_gap": 90.0}, "partly_crystallised": false, "strongest_bragg_peak_of_the_cations": 0.173, "mean_atom_of_the_channel_faces": {"bonds_to_insulator_anions": 2.0, "bonds_to_insulator_cations": 0.0, "bonds_along_the_face": 0.0, "share_with_under_four_bonds": 0.062}, "largest_force_left_ev_angstrom": 0.095, "quench_ps": 13.8, "structure_from_learned_potential": {"lattice_angstrom": [[10.88, 0.0, 0.0], [0.0, 10.88, 0.0], [0.0, 0.0, 31.188]], "sites_fractional": [["Si", 0.0053, 0.0405, 0.4429], ["Si", 0.2294, 0.2305, 0.437], ["Si", 0.0084, 0.5372, 0.4325], ["Si", 0.2413, 0.7191, 0.4287], ["Si", 0.5136, 0.0246, 0.4362], ["Si", 0.7263, 0.2198, 0.4339], ["Si", 0.5601, 0.5208, 0.4431], ["Si", 0.7532, 0.741, 0.431], ["Si", 0.1174, 0.3757, 0.3966], ["Si", 0.3755, 0.1318, 0.3924], ["Si", 0.1206, 0.8805, 0.3986], ["Si", 0.3945, 0.6109, 0.3947], ["Si", 0.6317, 0.374, 0.3938], ["Si", 0.8708, 0.1215, 0.3908], ["Si", 0.6264, 0.8809, 0.3944], ["Si", 0.8765, 0.631, 0.3843], ["Si", 0.9987, 0.2515, 0.3498], ["Si", 0.2481, 0.0001, 0.3511], ["Si", 0.0073, 0.7604, 0.3479], ["Si", 0.2523, 0.4957, 0.3514], ["Si", 0.5009, 0.2553, 0.3494], ["Si", 0.749, 0.9971, 0.3481], ["Si", 0.5033, 0.7504, 0.3504], ["Si", 0.7501, 0.4972, 0.3473], ["Si", 0.125, 0.125, 0.3052], ["Si", 0.375, 0.375, 0.3052], ["Si", 0.125, 0.625, 0.3052], ["Si", 0.375, 0.875, 0.3052], ["Si", 0.625, 0.125, 0.3052], ["Si", 0.875, 0.375, 0.3052], ["Si", 0.625, 0.625, 0.3052], ["Si", 0.875, 0.875, 0.3052], ["Si", 0.0, 0.0, 0.2616], ["Si", 0.25, 0.25, 0.2616], ["Si", 0.0, 0.5, 0.2616], ["Si", 0.25, 0.75, 0.2616], ["Si", 0.5, 0.0, 0.2616], ["Si", 0.75, 0.25, 0.2616], ["Si", 0.5, 0.5, 0.2616], ["Si", 0.75, 0.75, 0.2616], ["Si", 0.125, 0.375, 0.218], ["Si", 0.375, 0.125, 0.218], ["Si", 0.125, 0.875, 0.218], ["Si", 0.375, 0.625, 0.218], ["Si", 0.625, 0.375, 0.218], ["Si", 0.875, 0.125, 0.218], ["Si", 0.625, 0.875, 0.218], ["Si", 0.875, 0.625, 0.218], ["Si", 0.0, 0.25, 0.1744], ["Si", 0.25, 0.0, 0.1744], ["Si", 0.0, 0.75, 0.1744], ["Si", 0.25, 0.5, 0.1744], ["Si", 0.5, 0.25, 0.1744], ["Si", 0.75, 0.0, 0.1744], ["Si", 0.5, 0.75, 0.1744], ["Si", 0.75, 0.5, 0.1744], ["Si", 0.125, 0.125, 0.1308], ["Si", 0.375, 0.375, 0.1308], ["Si", 0.125, 0.625, 0.1308], ["Si", 0.375, 0.875, 0.1308], ["Si", 0.625, 0.125, 0.1308], ["Si", 0.875, 0.375, 0.1308], ["Si", 0.625, 0.625, 0.1308], ["Si", 0.875, 0.875, 0.1308], ["Si", 0.9925, 0.0113, 0.0883], ["Si", 0.2463, 0.2501, 0.0855], ["Si", 0.9999, 0.4998, 0.0886], ["Si", 0.2542, 0.7467, 0.0884], ["Si", 0.5008, 0.9993, 0.085], ["Si", 0.7394, 0.2556, 0.0863], ["Si", 0.498, 0.4998, 0.0864], ["Si", 0.7419, 0.7548, 0.0883], ["Si", 0.1118, 0.3718, 0.0425], ["Si", 0.3876, 0.1353, 0.0407], ["Si", 0.1266, 0.8794, 0.0513], ["Si", 0.3667, 0.6179, 0.0422], ["Si", 0.626, 0.3873, 0.0398], ["Si", 0.86, 0.1295, 0.043], ["Si", 0.6146, 0.8662, 0.0395], ["Si", 0.8666, 0.6229, 0.0496], ["Si", 0.9499, 0.2854, 0.0009], ["Si", 0.2377, 0.0153, 0.0111], ["Si", 0.9815, 0.7674, 0.0142], ["Si", 0.2526, 0.4763, 0.9993], ["Si", 0.4796, 0.2906, 0.9939], ["Si", 0.7704, 0.9694, 0.0015], ["Si", 0.5148, 0.7072, 0.9973], ["Si", 0.7588, 0.5223, 0.9943], ["O", 0.6421, 0.788, 0.6073], ["Si", 0.7933, 0.1647, 0.8557], ["O", 0.5369, 0.3157, 0.784], ["O", 0.2454, 0.4886, 0.7079], ["Si", 0.8008, 0.1864, 0.6767], ["Si", 0.9191, 0.4242, 0.5631], ["O", 0.0738, 0.6952, 0.6056], ["O", 0.1404, 0.9159, 0.77], ["O", 0.8518, 0.0457, 0.6798], ["Si", 0.6855, 0.5546, 0.7187], ["O", 0.147, 0.1624, 0.8934], ["O", 0.5811, 0.4661, 0.4917], ["O", 0.1826, 0.1408, 0.7322], ["O", 0.7715, 0.1915, 0.8069], ["O", 0.7924, 0.0186, 0.8692], ["O", 0.6908, 0.0248, 0.6143], ["Si", 0.1778, 0.4362, 0.8112], ["Si", 0.7418, 0.898, 0.5962], ["O", 0.2011, 0.252, 0.6559], ["O", 0.2389, 0.6478, 0.5511], ["O", 0.7102, 0.8903, 0.5442], ["O", 0.1455, 0.6887, 0.7274], ["O", 0.53, 0.2523, 0.9472], ["Si", 0.1177, 0.6413, 0.9346], ["Si", 0.1158, 0.5393, 0.7219], ["O", 0.4376, 0.9671, 0.4764], ["Si", 0.3724, 0.9146, 0.6843], ["Si", 0.3592, 0.772, 0.9109], ["O", 0.7683, 0.9244, 0.7465], ["O", 0.1972, 0.4795, 0.6153], ["O", 0.4639, 0.3088, 0.8668], ["O", 0.978, 0.8541, 0.7128], ["O", 0.2664, 0.0115, 0.6672], ["Si", 0.5261, 0.109, 0.702], ["Si", 0.8722, 0.191, 0.5135], ["O", 0.6218, 0.6077, 0.9884], ["O", 0.0029, 0.2212, 0.9576], ["O", 0.3669, 0.0955, 0.5417], ["O", 0.7196, 0.7015, 0.7174], ["O", 0.7448, 0.7226, 0.7988], ["O", 0.7895, 0.5964, 0.866], ["Si", 0.4839, 0.9569, 0.8677], ["Si", 0.1408, 0.5786, 0.5822], ["O", 0.7481, 0.9937, 0.9504], ["Si", 0.5999, 0.7927, 0.5563], ["O", 0.0892, 0.3569, 0.8417], ["O", 0.0647, 0.7661, 0.5059], ["O", 0.6498, 0.1881, 0.6922], ["O", 0.296, 0.7389, 0.4768], ["Lu", 0.7094, 0.2912, 0.7569], ["O", 0.8387, 0.7791, 0.4726], ["O", 0.3675, 0.9137, 0.8978], ["Si", 0.2508, 0.3394, 0.6176], ["Si", 0.354, 0.6155, 0.8274], ["O", 0.5478, 0.0689, 0.7521], ["O", 0.9896, 0.7296, 0.7877], ["Si", 0.7025, 0.797, 0.7563], ["O", 0.6174, 0.6625, 0.5335], ["O", 0.4024, 0.1911, 0.6983], ["O", 0.3556, 0.6833, 0.7833], ["O", 0.3598, 0.3784, 0.9854], ["Si", 0.4995, 0.3452, 0.5846], ["O", 0.5047, 0.9847, 0.6742], ["O", 0.0413, 0.5061, 0.5525], ["O", 0.1344, 0.6163, 0.4357], ["O", 0.4068, 0.6902, 0.8698], ["O", 0.5889, 0.854, 0.87], ["Si", 0.8837, 0.5148, 0.6569], ["Si", 0.9295, 0.7295, 0.6008], ["O", 0.176, 0.059, 0.9673], ["O", 0.8623, 0.6507, 0.6371], ["O", 0.7704, 0.139, 0.5463], ["O", 0.1307, 0.1199, 0.4418], ["Si", 0.0655, 0.7973, 0.7509], ["O", 0.7516, 0.4857, 0.6784], ["O", 0.9493, 0.2909, 0.5416], ["Si", 0.8905, 0.9713, 0.7219], ["O", 0.9799, 0.9965, 0.9231], ["O", 0.3633, 0.9249, 0.7376], ["O", 0.8043, 0.2246, 0.6266], ["O", 0.5777, 0.4688, 0.579], ["O", 0.9605, 0.0634, 0.7542], ["O", 0.7553, 0.4913, 0.7616], ["O", 0.1141, 0.1295, 0.8123], ["Si", 0.3822, 0.9563, 0.5248], ["O", 0.3038, 0.3625, 0.8018], ["O", 0.1894, 0.5233, 0.9542], ["O", 0.8844, 0.8703, 0.6078], ["Si", 0.8403, 0.9491, 0.9115], ["Si", 0.4482, 0.367, 0.8184], ["Lu", 0.6163, 0.683, 0.8462], ["Si", 0.9317, 0.6992, 0.503], ["O", 0.6483, 0.6409, 0.4443], ["O", 0.8832, 0.8705, 0.9994], ["O", 0.9929, 0.518, 0.6933], ["O", 0.6187, 0.1251, 0.4515], ["O", 0.8542, 0.3935, 0.989], ["O", 0.0849, 0.4841, 0.7723], ["O", 0.4451, 0.7436, 0.9521], ["Si", 0.7129, 0.1576, 0.5933], ["Si", 0.1043, 0.0614, 0.7664], ["O", 0.2459, 0.8987, 0.5321], ["O", 0.942, 0.5645, 0.4792], ["O", 0.8453, 0.8002, 0.9071], ["O", 0.5242, 0.0839, 0.8885], ["O", 0.5846, 0.2278, 0.593], ["O", 0.7875, 0.4708, 0.5427], ["Si", 0.8634, 0.6509, 0.9074], ["O", 0.9311, 0.2079, 0.8685], ["O", 0.6984, 0.2434, 0.8862], ["O", 0.0094, 0.6155, 0.8999], ["O", 0.4692, 0.8598, 0.55], ["Si", 0.2093, 0.7602, 0.5183], ["Lu", 0.3739, 0.6316, 0.7172], ["Si", 0.4738, 0.9503, 0.7706], ["O", 0.5413, 0.5381, 0.7196], ["O", 0.2649, 0.262, 0.4864], ["Si", 0.5537, 0.2254, 0.8964], ["O", 0.2225, 0.5549, 0.8395], ["O", 0.3989, 0.3545, 0.6223], ["O", 0.8571, 0.2753, 0.7109], ["O", 0.916, 0.4291, 0.6156], ["Si", 0.3154, 0.2338, 0.534], ["O", 0.8031, 0.2679, 0.4756], ["O", 0.9477, 0.0771, 0.491], ["Si", 0.0704, 0.2121, 0.8519], ["Si", 0.6457, 0.5169, 0.536], ["O", 0.4303, 0.325, 0.5394], ["O", 0.2197, 0.2696, 0.5721], ["Si", 0.2608, 0.1501, 0.688], ["O", 0.3667, 0.7747, 0.672], ["Lu", 0.8861, 0.5824, 0.8031], ["O", 0.2176, 0.7369, 0.9169], ["O", 0.473, 0.5179, 0.8278], ["O", 0.5614, 0.8279, 0.77], ["Si", 0.0715, 0.109, 0.9338], ["O", 0.813, 0.5865, 0.9495], ["O", 0.4325, 0.9759, 0.8192], ["O", 0.0505, 0.7095, 0.9736], ["O", 0.8835, 0.6954, 0.5521]]}, "structure_after_r2scan": {"lattice_angstrom": [[10.88, 0.0, 0.0], [0.0, 10.88, 0.0], [0.0, 0.0, 31.188]], "sites_fractional": [["Si", 0.0062, 0.0402, 0.4417], ["Si", 0.231, 0.227, 0.4374], ["Si", 0.0109, 0.5364, 0.4308], ["Si", 0.241, 0.7202, 0.4268], ["Si", 0.515, 0.0245, 0.4351], ["Si", 0.7268, 0.2203, 0.4323], ["Si", 0.5596, 0.5225, 0.4409], ["Si", 0.7547, 0.7405, 0.4294], ["Si", 0.1192, 0.3726, 0.397], ["Si", 0.3753, 0.1307, 0.392], ["Si", 0.1198, 0.8804, 0.398], ["Si", 0.3943, 0.612, 0.3935], ["Si", 0.6309, 0.3741, 0.393], ["Si", 0.872, 0.1216, 0.3901], ["Si", 0.6274, 0.881, 0.3941], ["Si", 0.8775, 0.6294, 0.3834], ["Si", 0.9999, 0.2513, 0.3494], ["Si", 0.2474, 0.9999, 0.3505], ["Si", 0.0073, 0.7602, 0.3474], ["Si", 0.2519, 0.4949, 0.351], ["Si", 0.5005, 0.2542, 0.3488], ["Si", 0.7493, 0.9972, 0.3475], ["Si", 0.5043, 0.7506, 0.3498], ["Si", 0.7495, 0.4968, 0.3467], ["Si", 0.125, 0.125, 0.3052], ["Si", 0.375, 0.375, 0.3052], ["Si", 0.125, 0.625, 0.3052], ["Si", 0.375, 0.875, 0.3052], ["Si", 0.625, 0.125, 0.3052], ["Si", 0.875, 0.375, 0.3052], ["Si", 0.625, 0.625, 0.3052], ["Si", 0.875, 0.875, 0.3052], ["Si", 0.0, 0.0, 0.2616], ["Si", 0.25, 0.25, 0.2616], ["Si", 0.0, 0.5, 0.2616], ["Si", 0.25, 0.75, 0.2616], ["Si", 0.5, 0.0, 0.2616], ["Si", 0.75, 0.25, 0.2616], ["Si", 0.5, 0.5, 0.2616], ["Si", 0.75, 0.75, 0.2616], ["Si", 0.125, 0.375, 0.218], ["Si", 0.375, 0.125, 0.218], ["Si", 0.125, 0.875, 0.218], ["Si", 0.375, 0.625, 0.218], ["Si", 0.625, 0.375, 0.218], ["Si", 0.875, 0.125, 0.218], ["Si", 0.625, 0.875, 0.218], ["Si", 0.875, 0.625, 0.218], ["Si", 0.0, 0.25, 0.1744], ["Si", 0.25, 0.0, 0.1744], ["Si", 0.0, 0.75, 0.1744], ["Si", 0.25, 0.5, 0.1744], ["Si", 0.5, 0.25, 0.1744], ["Si", 0.75, 0.0, 0.1744], ["Si", 0.5, 0.75, 0.1744], ["Si", 0.75, 0.5, 0.1744], ["Si", 0.125, 0.125, 0.1308], ["Si", 0.375, 0.375, 0.1308], ["Si", 0.125, 0.625, 0.1308], ["Si", 0.375, 0.875, 0.1308], ["Si", 0.625, 0.125, 0.1308], ["Si", 0.875, 0.375, 0.1308], ["Si", 0.625, 0.625, 0.1308], ["Si", 0.875, 0.875, 0.1308], ["Si", 0.9936, 0.0109, 0.0884], ["Si", 0.247, 0.2496, 0.0854], ["Si", 0.002, 0.4983, 0.0885], ["Si", 0.2559, 0.7455, 0.0885], ["Si", 0.502, 0.9982, 0.085], ["Si", 0.7417, 0.2535, 0.086], ["Si", 0.4992, 0.4988, 0.0862], ["Si", 0.743, 0.754, 0.0882], ["Si", 0.1153, 0.3715, 0.0416], ["Si", 0.3911, 0.1364, 0.0402], ["Si", 0.1273, 0.8773, 0.0516], ["Si", 0.3688, 0.618, 0.0417], ["Si", 0.6293, 0.3868, 0.0395], ["Si", 0.8634, 0.1276, 0.0423], ["Si", 0.6171, 0.8662, 0.0389], ["Si", 0.8692, 0.6225, 0.0501], ["Si", 0.9527, 0.2843, 0.0003], ["Si", 0.2349, 0.0201, 0.0131], ["Si", 0.9838, 0.7656, 0.0144], ["Si", 0.2594, 0.474, 0.9987], ["Si", 0.4853, 0.2897, 0.9935], ["Si", 0.7748, 0.9667, 0.0011], ["Si", 0.5195, 0.705, 0.9972], ["Si", 0.7623, 0.521, 0.9956], ["O", 0.6503, 0.7859, 0.6053], ["Si", 0.8025, 0.1601, 0.8543], ["O", 0.5555, 0.3251, 0.7837], ["O", 0.2601, 0.491, 0.7047], ["Si", 0.8119, 0.1827, 0.6766], ["Si", 0.9218, 0.4226, 0.561], ["O", 0.0812, 0.6974, 0.6017], ["O", 0.1534, 0.913, 0.7675], ["O", 0.8566, 0.0404, 0.6803], ["Si", 0.7006, 0.5601, 0.7193], ["O", 0.1532, 0.161, 0.8936], ["O", 0.5825, 0.4663, 0.4896], ["O", 0.199, 0.1403, 0.7323], ["O", 0.7769, 0.1827, 0.8054], ["O", 0.8027, 0.0152, 0.8683], ["O", 0.6957, 0.0236, 0.6128], ["Si", 0.1923, 0.4342, 0.809], ["Si", 0.7479, 0.8979, 0.5942], ["O", 0.2114, 0.2538, 0.6559], ["O", 0.2436, 0.6411, 0.5474], ["O", 0.7147, 0.8915, 0.5424], ["O", 0.1545, 0.6873, 0.725], ["O", 0.5401, 0.252, 0.9467], ["Si", 0.1237, 0.6406, 0.9353], ["Si", 0.1291, 0.5373, 0.7194], ["O", 0.4403, 0.9672, 0.4757], ["Si", 0.385, 0.9158, 0.6824], ["Si", 0.3636, 0.7741, 0.9112], ["O", 0.7814, 0.9272, 0.7498], ["O", 0.1984, 0.4791, 0.6136], ["O", 0.4802, 0.3187, 0.8663], ["O", 0.985, 0.8518, 0.7126], ["O", 0.2803, 0.0148, 0.6661], ["Si", 0.5369, 0.1101, 0.7027], ["Si", 0.8716, 0.1911, 0.5118], ["O", 0.6246, 0.6046, 0.9864], ["O", 0.0031, 0.2232, 0.9559], ["O", 0.3708, 0.091, 0.5421], ["O", 0.7377, 0.7062, 0.7188], ["O", 0.7542, 0.7237, 0.8008], ["O", 0.7959, 0.5946, 0.8674], ["Si", 0.4859, 0.9588, 0.8673], ["Si", 0.1449, 0.5769, 0.5795], ["O", 0.7529, 0.9939, 0.9498], ["Si", 0.6066, 0.7914, 0.5546], ["O", 0.1054, 0.3509, 0.8385], ["O", 0.0684, 0.7644, 0.5036], ["O", 0.6621, 0.1876, 0.6933], ["O", 0.2986, 0.7403, 0.4745], ["Lu", 0.7267, 0.2937, 0.7565], ["O", 0.8414, 0.7787, 0.4708], ["O", 0.3724, 0.9163, 0.8986], ["Si", 0.2572, 0.3415, 0.617], ["Si", 0.3611, 0.6199, 0.8264], ["O", 0.5523, 0.0685, 0.7528], ["O", 0.0026, 0.7278, 0.7871], ["Si", 0.7145, 0.7994, 0.7583], ["O", 0.6253, 0.6629, 0.5308], ["O", 0.4153, 0.1946, 0.6974], ["O", 0.3608, 0.6857, 0.7819], ["O", 0.3676, 0.3789, 0.9832], ["Si", 0.5068, 0.3471, 0.5846], ["O", 0.5177, 0.9869, 0.6741], ["O", 0.0439, 0.5044, 0.5507], ["O", 0.1371, 0.6149, 0.4345], ["O", 0.4098, 0.6958, 0.8688], ["O", 0.5936, 0.8585, 0.8699], ["Si", 0.8939, 0.5143, 0.6553], ["Si", 0.9361, 0.7298, 0.5985], ["O", 0.1779, 0.0624, 0.9685], ["O", 0.8732, 0.6505, 0.6356], ["O", 0.7693, 0.1443, 0.5454], ["O", 0.1341, 0.1157, 0.4448], ["Si", 0.0763, 0.7949, 0.7495], ["O", 0.7637, 0.4892, 0.6789], ["O", 0.9524, 0.2895, 0.5393], ["Si", 0.9004, 0.9705, 0.7228], ["O", 0.9864, 0.9957, 0.9228], ["O", 0.3749, 0.9184, 0.7357], ["O", 0.8157, 0.2184, 0.6263], ["O", 0.5817, 0.4718, 0.5769], ["O", 0.9762, 0.0647, 0.7525], ["O", 0.772, 0.4947, 0.7616], ["O", 0.1294, 0.1211, 0.8125], ["Si", 0.3862, 0.953, 0.5242], ["O", 0.3213, 0.3655, 0.7998], ["O", 0.1958, 0.5214, 0.9535], ["O", 0.8909, 0.8707, 0.6053], ["Si", 0.8469, 0.948, 0.9118], ["Si", 0.4641, 0.3743, 0.8178], ["Lu", 0.6235, 0.685, 0.8484], ["Si", 0.9346, 0.6986, 0.5011], ["O", 0.6491, 0.6418, 0.443], ["O", 0.8856, 0.8658, 0.997], ["O", 0.0078, 0.5146, 0.6899], ["O", 0.6197, 0.1253, 0.4502], ["O", 0.8557, 0.3913, 0.9884], ["O", 0.1012, 0.4806, 0.7694], ["O", 0.4517, 0.7427, 0.9514], ["Si", 0.7187, 0.1582, 0.5935], ["Si", 0.1191, 0.0589, 0.7657], ["O", 0.2504, 0.8943, 0.5316], ["O", 0.9439, 0.5636, 0.4775], ["O", 0.8498, 0.7988, 0.9069], ["O", 0.5243, 0.0901, 0.8848], ["O", 0.593, 0.2328, 0.5963], ["O", 0.7908, 0.4686, 0.5401], ["Si", 0.8699, 0.6496, 0.9087], ["O", 0.9406, 0.2081, 0.8645], ["O", 0.709, 0.2395, 0.8852], ["O", 0.0159, 0.6151, 0.9], ["O", 0.4747, 0.8557, 0.5484], ["Si", 0.2129, 0.7576, 0.5164], ["Lu", 0.3855, 0.6375, 0.7156], ["Si", 0.4803, 0.9472, 0.7703], ["O", 0.5561, 0.5477, 0.7204], ["O", 0.2742, 0.2594, 0.4861], ["Si", 0.5636, 0.2276, 0.8958], ["O", 0.232, 0.5533, 0.8379], ["O", 0.4045, 0.3622, 0.6214], ["O", 0.8722, 0.2732, 0.7095], ["O", 0.9171, 0.4275, 0.6135], ["Si", 0.3238, 0.2304, 0.5339], ["O", 0.8034, 0.2688, 0.4741], ["O", 0.9431, 0.0746, 0.4893], ["Si", 0.0824, 0.2078, 0.8507], ["Si", 0.6496, 0.5166, 0.5336], ["O", 0.4419, 0.3174, 0.5393], ["O", 0.2286, 0.27, 0.5717], ["Si", 0.2738, 0.1524, 0.6876], ["O", 0.379, 0.7773, 0.6683], ["Lu", 0.8964, 0.5856, 0.8052], ["O", 0.2225, 0.738, 0.9177], ["O", 0.4837, 0.5258, 0.8271], ["O", 0.5719, 0.8279, 0.7698], ["Si", 0.0752, 0.1102, 0.934], ["O", 0.8199, 0.5863, 0.9508], ["O", 0.4329, 0.9694, 0.8184], ["O", 0.0539, 0.7055, 0.9741], ["O", 0.8871, 0.6944, 0.5502]]}, "definitions": "The barrier for holes is the channel's valence edge less the insulator's, and that for electrons is the insulator's conduction edge less the channel's. By our own rule, the glass's valence edge passes over one filled level for every 20 anions, which in oxides usually puts it 0.2 to 0.7 eV under the highest, and with nitrogen can put it further. Its conduction edge passes over up to as many empty levels that are spread over fewer than ten atoms.", "run_times": ["r²SCAN and HSE06 on the channel's crystal in our DFT code (8 atoms): 26 s on 16 vCPUs (Intel Xeon).", "melt, quench and vibrations of the glass with PET-MAD, 6 runs (115 atoms): 2,272 to 2,447 s each on 4 vCPUs (AMD EPYC).", "r²SCAN relaxation of the glass in our DFT code, 6 runs (115 atoms): 280 to 426 s each on 16 vCPUs (AMD EPYC, Intel Xeon).", "levels of the glass in our DFT code, once with HSE06 and twice with dielectric-dependent PBE0, 6 runs (115 atoms): 407 to 612 s each on 16 vCPUs (AMD EPYC, Intel Xeon).", "melt and quench of the insulator on the channel with PET-MAD, 10 runs (228 atoms): 899 to 1,506 s each on 16 vCPUs (AMD EPYC, Intel Xeon).", "r²SCAN relaxation of the stack in our DFT code, 10 runs (228 atoms): 119 to 189 s each on 16 vCPUs (AMD EPYC, Intel Xeon)."]}